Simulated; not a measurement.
{"formula": "C16H8In2O10", "space_group": "I4_122", "property": "effective masses", "method": {"name": "r²SCAN+rVV10 without spin–orbit coupling or phonons, as the bare bands' conductivity masses, averaged over each edge's carriers at 300 K", "program": "The DFT code and BoltzTraP2 26.3.1"}, "notes": ["A carrier's mass is the harmonic mean over directions.", "The distance to the next band is the least at one k-point, among the states within 0.1 eV of the edge.", "A density-of-states mass gives the effective density of states at 300 K, and can lie under the conductivity mass where a band isn't parabolic.", "Values are capped at 50 mₑ. A heavier mass is only rough, and the interpolation's noise can make it far too light.", "Coordinates of k are in the reciprocal axes of the conventional cell.", "The remaining notes are on the crystal's structure and ground state.", "The gap in r²SCAN+rVV10 is typically 20 to 30% too narrow, by our tests."], "caution": "Some of these results are doubtful; see the notes after them.", "structure": {"cell": {"a": 15.53, "c": 12.377}, "sites": [["In", "8e", 0.1857, 0.8143, 0], ["H", "8c", 0, 0, 0.1257], ["H", "8f", 0.6864, 0.25, 0.125], ["H", "16g", 0.0641, 0.6228, 0.8261], ["C", "8c", 0, 0, 0.213], ["C", "8c", 0, 0, 0.4403], ["C", "16g", 0.0368, 0.5678, 0.8678], ["C", "16g", 0.0388, 0.5668, 0.9803], ["C", "16g", 0.0842, 0.6368, 0.0403], ["O", "8f", 0.7482, 0.25, 0.125], ["O", "16g", 0.095, 0.7074, 0.992], ["O", "16g", 0.1091, 0.6181, 0.1347]], "relaxed_in": "r²SCAN+rVV10", "starting_structure": "a measured one from the Crystallography Open Database"}, "values": {"electron_mass_mₑ": 30, "electron_masses_by_direction_mₑ": {"in the ab plane": 44, "along c": 18}, "electron_density_of_states_mass_mₑ": 10, "effective_density_of_conduction_states_at_300_K_per_cm3": 8.4e+20, "conduction_bottom_at": "near k = (0, 0, 0.67)", "distance_to_the_next_conduction_band_eV": 0.0, "hole_mass_mₑ": "over 50", "hole_masses_by_direction_mₑ": {"in the ab plane": "over 50", "along c": "over 50"}, "hole_density_of_states_mass_mₑ": 16, "effective_density_of_valence_states_at_300_K_per_cm3": 1.7e+21, "valence_top_at": "near k = (0, 0, 0.67)", "distance_to_the_next_valence_band_eV": 0.0}, "ground_state": {"method": "r²SCAN+rVV10", "program": "dft", "energy_above_hull_meV_per_atom": 179, "magnetic_order": "none"}, "notes_on_the_results": {"notes": ["Holes, whose edge lies at a point near k = (0, 0, 0.67): 950 mₑ in the ab plane and 80 along c, with a harmonic mean of 210. Their density-of-states mass, with all bands and valleys, is 16.4 mₑ. At the edge's own wavevector, the next band lies 0.02 eV lower. Among the states within 0.1 eV of the edge, that vertical distance falls to zero."], "on_the_method": {"known_error": "We have no test on bands as narrow as its electrons' and holes', whose masses depend strongly on the functional, and whose real carriers often hop as small polarons."}}, "run_times": {"this_property": ["r²SCAN+rVV10 single point with band energies, 5 runs (72 atoms, 2×2×2 k-mesh): from 14 s (bands at 2 k-points) to 5.3 min (bands at 320 k-points) on 16 vCPUs (AMD EPYC), summing to 11 min.", "BoltzTraP2, band interpolation and Boltzmann transport (72 atoms, 8 bands, 29 irreducible k-points): 2 s on 4 vCPUs (Intel Xeon).", "Together these used 3.0 vCPU-hours."]}}